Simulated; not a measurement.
{"formula": "Sm2TiO5", "space_group": "Pnma", "property": "lattice thermal conductivity", "of": {"temperature_K": 300}, "method": {"name": "the phonons' Boltzmann equation with three-phonon, four-phonon and isotope scattering, and wave-like tunnelling between branches, on forces from r²SCAN", "program": "Our DFT code, phono3py 4.13 and FourPhonon 1.3, with our own scripts for the force constants", "known_error": "In our test of r²SCAN near 300 K on 44 crystals that are bonded in three dimensions, it lay typically 13% above single crystals' measured values and 50% above polycrystals', and one in ten was off by a factor of 2."}, "notes": ["The crystal is taken as perfectly ordered, and any mixing of its elements on one kind of site, as in a solid solution, would usually lower the conductivity, and greatly if their masses differ widely.", "The conductivity is a mean over directions, for the perfect lattice as it is at 0 K, whether or not that survives to this temperature.", "The force constants were fitted to the forces in 46 randomly displaced supercells, with Born charges found by perturbation theory in our DFT code with r²SCAN.", "The strongest bonds set the cubic forces' share, which says little of a loosely held atom.", "The carriers' medians are weighted by the heat that each mode carries, and that of the free path needn't be the product of the other two. These medians follow whichever modes still carry the heat, so more scattering can raise them.", "Branches are counted from the lowest at each wavevector.", "The phonons' mesh has 165 wavevectors, and a listed mode's share of the heat is that of all its equivalent wavevectors together. The modes nearest Γ also stand for the longer waves that the mesh misses, so their shares, and those of the lowest frequencies, depend on the mesh.", "Tunnelling between branches is in the conductivity, and is left out of the shares of the heat and of the medians.", "The 4f levels of Sm, which scatter phonons and hold heat in a real crystal, are left out.", "An element's sites are numbered in the order in which the structure lists them.", "Wavevectors q are in the reciprocal axes of the conventional cell.", "Our tests of these vibrations against measurement had no crystal with a partly filled 4f shell in the core.", "The remaining notes are on the crystal's structure and ground state.", "Sm is calculated as trivalent, with its 4f electrons held in the core, so their moment and levels are left out. Its PAW file is pslibrary's, regenerated with an added f projector that was set by agreement with VASP.", "Sm's empty 4f level may really lie below the conduction band, and narrow the gap.", "The gap in r²SCAN is usually too narrow, unless a real 4f level lies inside it."], "caution": "The crystal's structure or ground state is in some doubt; see the notes after the results.", "values": {"conductivity_W_per_m_K": 6.8, "conductivity_by_axis_W_per_m_K": {"a": 5.3, "b": 9.8, "c": 5.3}, "isotopically_pure_conductivity_W_per_m_K": 6.9, "conductivity_in_100_nm_grains_W_per_m_K": 3.9, "conductivity_by_axis_within_one_100_nm_grain_W_per_m_K": {"a": 2.9, "b": 5.9, "c": 2.8}, "frequency_below_which_heat_is_carried_in_100_nm_grains_cm-1": {"50%": 75, "90%": 256}, "percent_of_heat_by_the_lowest_three_branches_in_100_nm_grains": 50, "lattice_thermal_diffusivity_mm2_per_s": 3.0, "isochoric_heat_capacity_MJ_per_m3_K": 2.28, "heat_carriers": {"median_free_path_nm": 73, "median_speed_km_per_s": 3.0, "median_lifetime_ps": 23, "percent_of_heat_capacity_that_carries_half_the_heat": 0.47}, "frequency_below_which_heat_is_carried_cm-1": {"50%": 49, "90%": 143}, "percent_of_heat_by_frequency_cm-1": {"0 to 50": 52, "50 to 100": 32, "100 to 150": 7, "150 to 200": 3, "200 to 250": 1, "250 to 300": 1, "over 300": 4}, "percent_of_heat_by_branch": {"1": 21, "2": 33, "3": 15, "4": 4, "5": 4, "6": 1, "7 to 96": 21}, "modes_that_carry_the_most_heat": [{"branch": 2, "at": "q = (0, 1/11, 0)", "equivalent_wavevectors": 2, "frequency_cm-1": 31, "speed_km_per_s": 3.7, "lifetime_ps": 150, "percent_of_heat": 6.4}, {"branch": 2, "at": "q = (0, 0, 1/3)", "equivalent_wavevectors": 2, "frequency_cm-1": 36, "speed_km_per_s": 3.4, "lifetime_ps": 120, "percent_of_heat": 5.9}, {"branch": 3, "at": "q = (1/5, 0, 0)", "equivalent_wavevectors": 2, "frequency_cm-1": 35, "speed_km_per_s": 5.4, "lifetime_ps": 77, "percent_of_heat": 5.1}, {"branch": 2, "at": "q = (1/5, 1/11, 0)", "equivalent_wavevectors": 4, "frequency_cm-1": 36, "speed_km_per_s": 3.4, "lifetime_ps": 63, "percent_of_heat": 3.8}, {"branch": 2, "at": "q = (1/5, 0, 1/3)", "equivalent_wavevectors": 4, "frequency_cm-1": 41, "speed_km_per_s": 3.2, "lifetime_ps": 55, "percent_of_heat": 3.6}, {"branch": 3, "at": "q = (0, 1/11, 0)", "equivalent_wavevectors": 2, "frequency_cm-1": 49, "speed_km_per_s": 5.8, "lifetime_ps": 32, "percent_of_heat": 3.4}, {"branch": 1, "at": "q = (1/5, 1/11, 0)", "equivalent_wavevectors": 4, "frequency_cm-1": 33, "speed_km_per_s": 3.0, "lifetime_ps": 64, "percent_of_heat": 3.0}, {"branch": 3, "at": "q = (1/5, 1/11, 0)", "equivalent_wavevectors": 4, "frequency_cm-1": 60, "speed_km_per_s": 5.4, "lifetime_ps": 17, "percent_of_heat": 2.6}], "heat_capacity_weighted_anharmonic_linewidth_percent_of_frequency": 2.2, "cubic_forces_at_classical_thermal_displacements_percent_of_harmonic": 14, "four_phonon_percent_of_heat_carrying_phonons_scattering": 4, "tunnelling_percent_of_conductivity": 7}, "structure": {"cell": {"a": 10.581, "b": 3.78, "c": 11.397}, "sites": [["Sm", "4c", 0.1096, 0.25, 0.2215], ["Sm", "4c", 0.1375, 0.25, 0.5557], ["Ti", "4c", 0.1789, 0.25, 0.8778], ["O", "4c", 0.0156, 0.25, 0.8434], ["O", "4c", 0.2232, 0.25, 0.0384], ["O", "4c", 0.2621, 0.25, 0.7298], ["O", "4c", 0.2646, 0.25, 0.3805], ["O", "4c", 0.4921, 0.25, 0.1044]], "relaxed_in": "r²SCAN", "starting_structure": "a calculated one from the Materials Project"}, "ground_state": {"method": "r²SCAN", "program": "our DFT code", "energy_above_hull_meV_per_atom": 0, "magnetic_order_without_4f_moments": "none"}, "notes_on_the_results": {"notes": ["The conductivity would be 3% higher without four-phonon scattering, and unchanged in the relaxation-time approximation.", "Our own correction for the longest sound waves, which phono3py's mesh samples poorly, gives 19% of the conductivity.", "The grains' walls are taken to scatter every phonon. The conductivity in grains includes 0.51 W/(m K) of tunnelling, which was calculated again with the walls' scattering added to the modes' widths. The values by axis within one grain include tunnelling.", "Tunnelling isn't calculated again for the mean values without four-phonon scattering and with one isotope of each element, but is held at 0.50 W/(m K).", "By the fitted force constants, the lowest optical mode at Γ is 71 cm⁻¹, with 71% of its kinetic energy on Sm (38% on Sm1 and 32% on Sm2) and 22% on O (15% on O1); and the lowest mode of the waves that double the cell, at q = (1/2, 0, 0), is 45 cm⁻¹, moving the atoms mostly along c, with 70% of its kinetic energy on Sm (37% on Sm1 and 32% on Sm2), 19% on O and 12% on Ti. A mode can be low because its atoms are heavy, so these shares needn't show which atom is held most loosely.", "A separate calculation of its harmonic spectrum, by frozen waves, found no imaginary mode at its own wavevectors.", "The remaining notes are on the crystal's structure and ground state.", "Learned potentials relaxed some other structures of this formula and put them higher, and DFT didn't calculate them, so one may still be lower."]}, "run_times": {"this_property": ["Drawing of randomly displaced supercells: 3 s on 4 vCPUs (Intel Xeon).", "Our DFT code, r²SCAN single point, 50 runs: from 13 s (160 atoms, 1 k-point) to 72 s (160 atoms, 2×2×2 k-mesh) on 16 vCPUs, summing to 21 min.", "Our DFT code, r²SCAN DFPT permittivity and Born charges with their ground state (32 atoms, 20 k-points, 80-point k-mesh for the field's response in a reduced basis): 4.4 min on 16 vCPUs (AMD EPYC).", "phono3py and FourPhonon, phonon Boltzmann transport with three-phonon scattering and randomly sampled four-phonon processes, after a fit of force constants to given forces (32 atoms, 165 three-phonon q-points): 11 min on 16 vCPUs (AMD EPYC).", "Together these used 9.9 vCPU-hours."]}}